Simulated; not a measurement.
{"formula": "ScN", "space_group": "Fm-3m", "property": "point defect", "of": {"defect": "C on N's site"}, "method": {"name": "HSE06 supercell at one k-point, with the atoms relaxed from where r²SCAN left them after a search in PBEsol, and corrected for its size, with r²SCAN's changes of energy in a larger supercell of 128 atoms", "program": "VASP 6.6.1, with our DFT code for the band gap and the permittivities, our DFT code for the step to the valence-band top, and pydefect 0.10.1 for the correction", "known_error": "Only two deep acceptors' levels were checked, which were 0.06 and 0.13 eV deeper than measured; those tests had no larger supercell and no relaxation in the hybrid. Any check of this hybrid's levels against measurement, here or in the notes, used r²SCAN's step from the supercell's highest filled level to the valence-band top. None was repeated with the hybrid's own step, which is used here. That step is calculated in our DFT code, and is taken to be the same in VASP."}, "notes": ["Charges from +1 to −1 were calculated, in a supercell of 54 atoms whose images lie 9.5 Å apart. There, at one mean-value k-point, away from Γ, VASP relaxed eight defect structures with PBEsol, and then, with r²SCAN, the best at each charge that the defect held. A relaxation stops, often at its first step in the second functional, once it is predicted to gain under 4 meV more in the first or 8 meV in the second, and that gain is counted. One that runs out of steps may have up to 50 meV left. The size correction (after Kumagai and Oba) uses a static permittivity of 50.", "Only the nearest neighbours are listed, so longer bonds may be left out."], "caution": "Some of these results are doubtful; see the notes after them.", "values": {"host_band_gap_eV": 0.92, "stable_charges": [0, -1], "transition_levels": [{"charges": "0/-1", "above_valence_band_eV": null, "below_conduction_band_eV": null}]}, "structure": {"cell": {"a": 4.498}, "sites": [["Sc", "4a", 0, 0, 0], ["N", "4b", 0.5, 0.5, 0.5]], "relaxed_in": "r²SCAN", "starting_structure": "a measured one from the Crystallography Open Database"}, "ground_state": {"method": "r²SCAN", "program": "our DFT code", "energy_above_hull_meV_per_atom": 0, "magnetic_order": "none"}, "notes_on_the_results": {"notes": ["VASP then relaxed the perfect cell and two of the defect's structures in HSE06, on the same lattice. The perfect cell's atoms hardly moved. The valence-band top is the perfect cell's highest level, moved by HSE06's own step from its k-point to the true top, and the gap of 0.9 eV is HSE06's by our DFT code. The step from the perfect cell's highest filled level to the valence-band top is 0.57 eV, by two HSE06 runs in our DFT code on r²SCAN's structures: the perfect supercell at its one k-point, and the crystal's own cell on a k-mesh. Having only one k-point shifts that level, usually downwards through the exact exchange, and counting the step from it cancels that error.", "A carrier that is widely spread in r²SCAN isn't shown to be localised in the hybrid. In so small a cell its exchange with itself and the size correction then make its level too deep, so that isn't settled. In our tests such acceptors came out 0.15 to 0.35 eV deeper than measured.", "With r²SCAN, VASP also relaxed the states that are stable or nearly so in a larger supercell, of 128 atoms whose images lie 12.7 Å apart, and corrected them likewise. That changed their energies by −0.05 eV at 0 and 0.00 eV at −1. HSE06 wasn't run in that cell, and its energies at those charges are given the same changes.", "As the Fermi level rises through the gap, the defect's charge goes from 0 to −1. (0/−1) isn't settled, and came out 0.23 eV above the valence-band top and 0.69 eV below the conduction-band bottom. No positive state was found to be stable in the gap.", "Counting from the valence-band top, the study from r²SCAN's energies, in the same gap, has (0/−1) shallow, under 0.01 eV from the valence-band top by a hydrogen-like model.", "At a charge of −1, it has 6 Sc at 2.24 Å, where N had 6 Sc at 2.25 Å. At a charge of 0, with one unpaired electron and 39% of the atoms' spin on one C, it has 6 Sc at 2.28 Å, where N had 6 Sc at 2.25 Å.", "The defect's own relaxation in HSE06 gained 0.02 eV at 0 and 0.00 eV at −1.", "The following capture's numbers are only for information, and aren't settled, since its level isn't. At a charge of 0 the defect can capture an electron from the conduction-band bottom, which frees 0.69 eV. The atoms then move, by 0.6 amu^½ Å in mass-weighted distance, and give 0.31 eV to phonons, so the emission peaks at 0.38 eV. Of that relaxation, 0.16 eV is the correction for the cell's size, mostly for the ions' polarisation beyond it. The motion and its forces are only those within the cell. By the forces that set off that motion, the phonons' mean energy is 65 meV, and so the Huang–Rhys factor is 4.8. That makes the band 0.34 eV wide at half its height in the cold, and 0.36 eV at 300 K. The two states' parabolas cross 0.11 eV up, which is the classical barrier to capture without light. Any error in HSE06's gap passes into these energies.", "The remaining notes are on the crystal's structure and ground state.", "In r²SCAN, a gap as narrow as this crystal's is often half the real one, or less."]}, "run_times": {"this_property": ["Our DFT code, r²SCAN single point (2 atoms, 7×7×7 k-mesh): 4 s on 4 vCPUs (AMD EPYC).", "Our DFT code, HSE06 single point with band energies (2 atoms, 9×9×9 k-mesh, bands at 1 k-point): 7 s on 16 vCPUs (AMD EPYC).", "Our DFT code, r²SCAN single point with band energies (2 atoms, 9×9×9 k-mesh, bands at 4 k-points): 3 s on 4 vCPUs (AMD EPYC).", "Our DFT code, r²SCAN DFPT Γ-point phonons, permittivity and Born charges with their ground state (2 atoms, 10×10×10 k-mesh, 14×14×14 k-mesh for the density and further k-points of its own for the field's response): 13 s on 4 vCPUs (AMD EPYC).", "pydefect, finite-size charge corrections, 11 runs: 1 to 3 s each on 4 vCPUs (AMD EPYC), summing to 23 s.", "Our DFT code, HSE06 single point of the perfect supercell for the step to the valence-band top (54 atoms, 1 k-point): 22 s on 16 vCPUs (Intel Xeon).", "Our DFT code, HSE06 single point with band edges for the step to the valence-band top (2 atoms, 1,100 k-points): 16 s on 16 vCPUs (Intel Xeon).", "Its runs, timed or not, include those on the perfect crystal, and the semilocal search for the defect's structures."]}}